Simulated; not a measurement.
{"formula": "Zn4Se3S", "space_group": "R3m", "property": "point defect", "of": {"defect": "Li on Zn's site", "site": ["Zn", "3a", 0, 0, 0.7448]}, "method": {"name": "HSE06 supercell at one k-point, with the atoms held where r²SCAN left them after a search in PBEsol, and corrected for its size", "program": "VASP 6.6.1, with our DFT code for the band gap and the permittivities, and pydefect 0.10.1 for the correction", "known_error": "Only two deep acceptors' levels were checked, which were 0.06 and 0.13 eV deeper than measured."}, "notes": ["Only the nearest neighbours are listed, so longer bonds may be left out.", "The remaining notes are on the crystal's structure and ground state.", "The gap in r²SCAN is typically 20 to 30% too narrow, by our tests."], "caution": "Some of these results are doubtful; see the notes after them.", "structure": {"cell": {"a": 3.957, "c": 38.791}, "sites": [["Zn", "3a", 0, 0, 0], ["Zn", "3a", 0, 0, 0.2482], ["Zn", "3a", 0, 0, 0.4966], ["Zn", "3a", 0, 0, 0.7448], ["Se", "3a", 0, 0, 0.3114], ["Se", "3a", 0, 0, 0.5598], ["Se", "3a", 0, 0, 0.8081], ["S", "3a", 0, 0, 0.0602]], "relaxed_in": "r²SCAN", "starting_structure": "a calculated one from the Alexandria database"}, "values": {"host_band_gap_eV": 2.47, "stable_charges": [0, -1], "transition_levels": [{"charges": "0/-1", "above_valence_band_eV": 0.11, "below_conduction_band_eV": 2.36, "kind": "shallow acceptor"}]}, "ground_state": {"method": "r²SCAN", "program": "our DFT code", "energy_above_hull_meV_per_atom": 9, "magnetic_order": "none"}, "notes_on_the_results": {"notes": ["Charges from +1 to −1 were calculated, in a supercell of 56 atoms whose images lie 10.5 Å apart. There, at one mean-value k-point, away from Γ, VASP relaxed twelve defect structures with PBEsol, and then, with r²SCAN, the best at each charge that the defect held. A relaxation stops, often at its first step in the second functional, once it is predicted to gain under 4 meV more in the first or 8 meV in the second, and that gain is counted. One that runs out of steps may have up to 50 meV left. The size correction (after Kumagai and Oba) uses a static permittivity of 9.2 to 9.3 by axis. Of three sites it is on the one that is lowest at a charge of −1, by 0.28 and 0.29 eV in PBEsol. Its other charges were started only there, and on another site its levels may differ. Of the four sites that Zn has, only three were calculated.", "VASP then ran HSE06 on two of the defect's structures and on the perfect cell, with the atoms held. Those are the states that were stable in r²SCAN or might become so, and the hybrid hasn't tested any other charge. The valence-band top is the perfect cell's highest level, moved by r²SCAN's step from its k-point to the true top, and the gap of 2.5 eV is HSE06's by our DFT code.", "As the Fermi level rises through the gap, the defect's charge goes from 0 to −1. (0/−1) is shallow: no deeper state of its hole was found, and a hydrogen-like model with a calculated band mass of 0.67 free-electron masses binds it by roughly 0.11 eV. No positive state was found to be stable in the gap.", "Counting from the valence-band top, the study from r²SCAN's energies, in the same gap, has (0/−1) shallow, about 0.11 eV from the valence-band top by a hydrogen-like model.", "At a charge of −1, it has 3 S at 2.46 Å and 1 Se at 2.52 Å, where Zn had 3 S at 2.39 Å and 1 Se at 2.46 Å.", "In HSE06 some of the charge is in a band at a charge of 0, so that state is left out.", "These further numbers aren't settled. A state at a charge of 0 isn't counted, since some of the charge is in a band. If it is counted, then by HSE06's own states, at 0 and −1, (0/−1) lies 0.09 eV above the valence-band top. The energy of so spread a hole depends on the cell. At its one k-point, the perfect crystal's highest filled level lies 0.20 eV below the valence-band top, and the hole gains up to 0.11 eV by exchange with itself.", "A shallow level's depth isn't the hybrid's own, since the model takes its mass and permittivity from the study in r²SCAN. HSE06 often makes so wide a gap too narrow, by a few tenths of an eV or, in the widest, by over 2 eV, so levels may lie further from one edge or both than is given, and one just inside the true gap may be missed."]}, "run_times": {"this_property": ["Our DFT code, r²SCAN single point (8 atoms, 64 k-points): 6 s on 4 vCPUs (Intel Xeon Platinum 8488C).", "Our DFT code, HSE06 single point (8 atoms, 64 k-points): 29 s on 16 vCPUs (AMD EPYC).", "Our DFT code, r²SCAN single point with band energies (8 atoms, 121 k-points, bands at 4 k-points): 11 s on 4 vCPUs (Intel Xeon Platinum 8488C).", "Our DFT code, r²SCAN DFPT Γ-point phonons, permittivity and Born charges with their ground state (8 atoms, 100 k-points, further k-points of its own for the field's response): 3.2 min on 4 vCPUs (AMD EPYC 7R32).", "pydefect, finite-size charge corrections, 12 runs: 2 to 3 s each on 4 vCPUs (AMD EPYC), summing to 28 s.", "Its runs, timed or not, include those on the perfect crystal, and the semilocal search for the defect's structures."]}}